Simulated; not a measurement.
{"formula": "Mg2SiO4", "space_group": "Fd-3m", "property": "quasiparticle band gap", "method": {"name": "G₀W₀ from r²SCAN, without phonons or spin–orbit coupling", "program": "dft", "known_error": "In our tests on 11 crystals to which it gave over 7 eV, G₀W₀ from r²SCAN missed the measured band gap by 0.45 eV on average and by up to 0.9, and was too wide in all five oxides and too narrow in three of four fluorides."}, "notes": ["Those differ slightly, which adds to the error of any difference between the runs, and can by itself fail a check.", "Excitons absorb light below this gap: by some tens of meV in a covalent semiconductor, by up to several tenths of an eV in an oxide, and by 1 to 4 eV where molecular ions or separate groups, such as NO₂⁻ or VO₄³⁻, hold them.", "The DFT code gives the quasiparticle levels, and our own scripts extrapolate them in plane waves and k-points and interpolate them onto a denser mesh of k-points.", "Coordinates of k are in the reciprocal axes of the conventional cell.", "The remaining notes are on the crystal's structure and ground state.", "A real form can lie above another if it is made at high pressure or temperature. DFT can also misrank two forms, as r²SCAN puts rutile above anatase, and hcp Co above bcc."], "caution": "Some of these results are doubtful; see the notes after them.", "values": {"band_gap_eV": 8.64, "gap_type": "indirect, but nearly direct", "valence_top_at": "near k = (0.29, 0.29, 0)", "conduction_bottom_at": "Γ", "least_direct_gap_eV": 8.66, "least_direct_gap_at": "Γ", "numerical_error_eV": 0.07, "quasiparticle_weight_at_valence_top": 0.82, "quasiparticle_weight_at_conduction_bottom": 0.86, "gap_between_the_same_states_in_r²SCAN_eV": 5.96, "gap_between_the_same_states_with_bare_exchange_eV": 16.1}, "measured": ["Measured on Mg2SiO4 (forsterite, Pnma): band gap 8.7 eV (300 K, normal-incidence specular reflectance).", "Measured on Mg2SiO4 (forsterite, olivine, Pnma): band gap 8.8 eV (approximate).", "Measured on Mg2SiO4 (forsterite, Pnma): band gap 8.8 eV (298 K, approximate value).", "Measured on Mg2SiO4 (forsterite, Pnma): band gap 8.8 eV.", "Measured on Mg2SiO4 (Pnma): optical gap 8.4 eV (optical absorption and reflectivity)."], "structure": {"origin_choice": 2, "cell": {"a": 8.061}, "sites": [["Mg", "16c", 0, 0, 0], ["Si", "8b", 0.375, 0.375, 0.375], ["O", "32e", 0.2558, 0.2558, 0.2558]], "relaxed_in": "r²SCAN", "starting_structure": "a calculated one from the Materials Project"}, "ground_state": {"method": "r²SCAN", "program": "dft", "energy_above_hull_meV_per_atom": 55, "band_gap_eV": 5.96, "magnetic_order": "none"}, "notes_on_the_results": {"notes": ["Other k-points, in another valley or along a flat band, lie so near an edge in energy that whether the gap is direct is too close to tell. Taken at face value, the valence band is 0.02 eV lower at Γ than at a point near k = (0.29, 0.29, 0).", "In r²SCAN the valence-band top is at Γ, where G₀W₀'s band is too near its own top to tell which is higher.", "On 64 k-points, with the screening and the empty bands cut off at 100 eV, G₀W₀'s gap is an unconverged 8.09 eV. Extrapolating the mesh, from 16 and 64 points, changes that by −0.01 eV. Extrapolating the basis, by runs with harder PAW files and cutoffs of up to 400 eV on a coarser mesh, and by a remainder that is fitted to higher cutoffs in small cells, changes it by +0.56 eV. An edge lies between the mesh's points, where the correction is interpolated. The numerical error is about ±0.07 eV, mostly from the basis.", "Leaving out phonons usually makes so wide a gap wider than the real one, but G₀W₀ itself can fall short here, and the two errors then partly cancel: against measured gaps with the phonons' narrowing removed, G₀W₀ from r²SCAN was 0.3 eV too narrow in MgO and 0.9 in LiF.", "The remaining notes are on the crystal's structure and ground state.", "The crystal lies 55 meV per atom above another structure of this formula, a measured one (COD 9014297) in space group Pnma."]}, "run_times": {"this_property": ["G₀W₀@r²SCAN quasiparticle energies with their ground state, 3 runs (14 atoms, 345 bands, 100 eV screening cutoff): from 6 s (4 k-points) to 20 s (4×4×4 k-mesh) on 4 vCPUs (AMD EPYC), summing to 33 s.", "G₀W₀@r²SCAN quasiparticle energies with their ground state, 2 runs (14 atoms, 4 k-points): 42 s (678 bands, 165 eV screening cutoff) and 2.3 min (1,295 bands, 260 eV screening cutoff) on 4 vCPUs (AMD EPYC).", "G₀W₀@r²SCAN quasiparticle energies with their ground state (14 atoms, 4 k-points, 2,427 bands, 400 eV screening cutoff): 4.6 min on 16 vCPUs (AMD EPYC).", "r²SCAN single point with band energies (14 atoms, 4×4×4 k-mesh, bands at 3 k-points): 6 s on 4 vCPUs (AMD EPYC).", "Together these used 88 vCPU-minutes."]}}